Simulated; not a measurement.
{"molecule": "Hf(NHMe)(OMe)3", "what": "The cross section and rate for the ionisation of trimethoxo(methylamido)hafnium by electrons, with its polarisability, in the gas", "formula": "C4H13HfNO3", "ligands": {"NHMe": "methylamido", "OMe": "methoxo"}, "about": "Each species is calculated as one molecule in vacuum, in its lowest form found. Molecules are chosen to fill series, and some have never been made.", "series": ["The ions of M(NHMe)(OMe)3, in the gas", "The ions of Hf(OMe)3X, in the gas", "The ions of Hf(NHMe)X3, in the gas", "The ions of Hf(NHMe)₄₋ₙ(OMe)ₙ, in the gas"], "method": {"structure": "The lowest form found of the neutral, a singlet, from starts that the learned potential OrbMol-v2 proposed. It was relaxed in ωB97X-D3(BJ), in PySCF.", "cross_section": "The binary-encounter-Bethe (BEB) model of Kim and Rudd (Phys. Rev. A 50, 3954), a formula with no fitted constant, on the binding and kinetic energies of Hartree–Fock orbitals from PySCF 2.15.1. Those are in def2-TZVP. The level with the largest share (100%) of the orbital that ωB97X-D3(BJ)'s ion lacks is moved to ωB97M-V's vertical ionisation energy, as is any that lies above that, and the others keep Hartree–Fock's energies, which are often too deep. The rates depend strongly on those levels, so they're rougher than the peak. It's the total over all the ions that a collision gives, but leaves out excitation followed by autoionisation. Orbitals of like energies are listed together. Atoms beyond Ne have that basis uncontracted, and SBKJC core potentials, after Huo and Kim (Chem. Phys. Lett. 319, 576). Ionisation from those cores is left out.", "on_G₀W₀'s_levels": "The same sum, on ωB97X-D3(BJ)'s orbitals in that basis, with their binding energies from PySCF's G₀W₀ (density-fitted, by analytic continuation), and with no level moved. Each estimates a band of the photoelectron spectrum, without spin–orbit coupling, though beyond about 20 eV a real band often breaks up into satellites. Levels that DFT puts deeper than 40 eV only keep DFT's energies, and are marked so. A level's make-up is Löwdin's, in the free atoms' orbitals.", "dipole_and_polarisability": "ωB97M-V without its VV10 term, in PySCF, with all electrons in x2c-TZVPPall and diffuse functions. The polarisability is the electronic part alone, from the dipole in small static fields."}, "checks_against_measurements": ["On 1 measured peak cross section of a transition metal's compound, BEB on Hartree–Fock's levels is off by 0.30 Å² (2.0%), but that is too few to judge. BEB on G₀W₀'s levels is off by 9.7%.", "The rates, and the cross sections away from the peak, aren't checked.", "On 23 measured first photoelectron bands of transition metals' compounds (mostly closed shells), G₀W₀ is off by a mean of 0.25 eV (2.6%) and at most 0.7 eV, which passes the limit of 5% that was set beforehand. Their deeper levels aren't checked.", "On 16 measured polarisabilities (of hydrides, halides, three metallocenes and OsO4), ωB97M-V is off by a mean of 0.31 Å³ (3.6%), which passes the limit of 6% that was set beforehand, as do its trends. It had no case like this one, so this counts as unchecked."], "vertical_ionisation_energy_eV": {"ωB97M-V": 8.22, "PBE0-D3(BJ)": 7.98, "r²SCAN-D4": 7.74, "B2GP-PLYP-D3(BJ)": 8.17}, "Hartree–Fock_orbitals_[binding_eV,kinetic_eV,electrons]": [[9.5, 40.9, 2, "moved to the ionisation energy"], [11.4, 54.0, 2], [11.7, 50.3, 6], [12.3, 46.5, 4], [12.8, 38.9, 2], [14.9, 36.2, 2], [15.5, 26.8, 2], [16.4, 39.4, 6], [16.5, 36.8, 6], [16.8, 42.6, 6], [17.1, 38.2, 2], [23.6, 38.7, 2], [24.4, 43.6, 6], [30.5, 47.7, 2], [35.2, 70.8, 6], [44.8, 43.3, 6], [81.1, 33.1, 2], [306.5, 436.0, 8], [421.9, 601.9, 2], [558.5, 794.4, 6]], "BEB_cross_section_Å²": {"10 eV": 0.325, "12 eV": 0.771, "15 eV": 2.56, "20 eV": 6.79, "30 eV": 13.7, "50 eV": 19.9, "70 eV": 21.7, "100 eV": 21.7, "200 eV": 17.9, "500 eV": 10.8, "1000 eV": 6.6}, "its_peak": {"eV": 83, "Å²": 21.9}, "BEB_rate_coefficient_for_Maxwellian_electrons_m³_per_s": {"kT = 2 eV": {"value": 5.3e-16, "with_the_methods'_highest_and_lowest_ionisation_energies": [5.3e-16, 6.6e-16]}, "kT = 3 eV": {"value": 3.9e-15, "with_the_methods'_highest_and_lowest_ionisation_energies": [3.9e-15, 4.4e-15]}, "kT = 5 eV": {"value": 2.5e-14, "with_the_methods'_highest_and_lowest_ionisation_energies": [2.5e-14, 2.7e-14]}, "kT = 10 eV": {"value": 1.4e-13, "with_the_methods'_highest_and_lowest_ionisation_energies": [1.4e-13, 1.4e-13]}}, "on_G₀W₀'s_levels": {"G₀W₀_levels_[binding_eV,kinetic_eV,electrons,make-up]": [[8.5, 43.4, 2, "71% N 2p"], [10.0, 57.8, 2, "77% O 2p"], [10.3, 53.1, 4, "66% O 2p"], [10.5, 52.5, 2, "65% O 2p"], [11.0, 48.5, 4, "56% O 2p"], [11.7, 40.3, 2, "38% N 2p, 22% H 1s"], [13.8, 36.6, 2, "38% C 2p, 34% N 2p"], [14.5, 27.2, 2, "54% C 2p, 30% H 1s"], [15.1, 36.8, 10, "44% C 2p, 28% O 2p"], [15.3, 33.2, 2, "47% C 2p, 23% H 1s"], [15.3, 45.2, 6, "41% O 2p, 30% C 2p"], [15.8, 37.6, 2, "29% C 2p, 25% N 2p"], [21.0, 39.9, 2, "35% H 1s, 29% C 2s"], [21.7, 45.6, 6, "35% C 2s, 31% H 1s"], [26.1, 48.2, 2, "46% N 2s, 20% C 2s"], [29.9, 71.0, 6, "63% O 2s"], [40.5, 43.0, 6, "95% Hf 5p", "DFT's"], [72.6, 33.5, 2, "97% Hf 5s", "DFT's"], [280.4, 435.6, 8, "99% C 1s", "DFT's"], [390.8, 601.4, 2, "100% N 1s", "DFT's"], [522.2, 793.8, 6, "100% O 1s", "DFT's"]], "BEB_cross_section_Å²": {"10 eV": 0.251, "12 eV": 1.37, "15 eV": 3.67, "20 eV": 9.12, "30 eV": 16.9, "50 eV": 23.6, "70 eV": 25.3, "100 eV": 25.0, "200 eV": 20.3, "500 eV": 12.1, "1000 eV": 7.4}, "its_peak": {"eV": 78, "Å²": 25.4}, "BEB_rate_coefficient_for_Maxwellian_electrons_m³_per_s": {"kT = 2 eV": 7.2e-16, "kT = 3 eV": 5.4e-15, "kT = 5 eV": 3.4e-14, "kT = 10 eV": 1.7e-13}, "agreement": "Its first level, at 8.47 eV, is 3% above ωB97M-V's vertical ionisation energy. Its peak is 16% above that on Hartree–Fock's levels, and its rate at kT = 3 eV is 38% above theirs."}, "in_ωB97M-V": {"dipole_moment_D": 0.3, "mean_polarisability_Å³": 17.3}, "atoms_in_ωB97X-D3(BJ)_Å": "Hf 0.000 0.000 0.000; C -2.137 1.210 1.861; N -0.730 1.197 1.492; H -2.312 0.894 2.906; H -2.700 0.507 1.221; H -2.607 2.202 1.725; H -0.182 1.834 2.053; C 3.201 0.649 -0.549; O 1.856 0.484 -0.218; H 3.664 1.422 0.089; H 3.761 -0.293 -0.409; H 3.313 0.963 -1.602; C -1.820 0.544 -2.733; O -1.059 0.308 -1.591; H -1.188 0.923 -3.556; H -2.311 -0.384 -3.078; H -2.606 1.294 -2.534; C -0.414 -3.129 1.039; O -0.205 -1.855 0.517; H -1.133 -3.695 0.419; H 0.531 -3.701 1.071; H -0.816 -3.076 2.067", "run_times": ["ωB97X-D3(BJ) relaxations of a neutral species, with its vibrations, and its single points in four functionals and with spin–orbit coupling, and its ions at that structure, its Hartree–Fock orbitals and its dipole in small fields, in PySCF (22 atoms): 893 s on 16 vCPUs (AMD EPYC).", "ωB97X-D3(BJ) single points of a neutral and its cation, with the neutral's Hartree–Fock orbitals and G0W0 levels, in PySCF (22 atoms): 199 s on 16 vCPUs (Intel Xeon)."]}